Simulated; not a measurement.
{"material": "TiN(001) on VN(110) (rock salt structure)", "family": "metal films on conducting carbides and nitrides", "design": {"metal": "TiN(001)", "substrate": "VN(110)"}, "interface": "TiN(001) on VN(110) (rock salt structure)", "metal_structure": "rock salt", "model": "A clean film on a clean face, at 0 K. It is strained to a common cell with at least six of its atoms to a layer, and never to a smaller one or a multiple of that, even where the two lattices match, so it usually meets the face at many different sites. The work of adhesion is the work to part them, or twice the metal's surface energy if that is less. The contact angle follows from it by the Young–Dupré equation.", "method": "r²SCAN+rVV10 with PAW at 450 eV, in the DFT code. The learned potential PET-MAD searched for the face's reconstruction and the film's placing, and DFT relaxed the lowest that it found, with the ceramic's lower half held and the film's outer layers rigid. There is no dipole correction. Each material's crystal and surface energy, and an insulator's band edges, were calculated once beforehand, and aren't among this design's timed runs.", "check_against_measurements": {"summary": "The work of adhesion was compared with published wetting, mostly read at second hand (Samsonov 1980, Xiao 1996, Nicholas 1998, Frage 2002, and others). Nearly all is of liquid drops, whose works were divided by 0.78, the median ratio of the liquids' measured tensions to the calculated surface energies. Only six pairs on these crystals were scored, too few for a verdict. Changes between Ag, Cu, Co and Ni on TiN were 0.89 J/m² off, against 1.68 for predicting none. The one change of substrate was 2.7 J/m² off, against a single doubtful angle for Co on ZrN, so the least change is supported only for a change of metal. On TiN and TiC, Ag, Cu, Co and Sn came out 0.5 to 1.2 J/m² too high. Pairs that reacted in the laboratory or were disputed were left out, though some are allowed here, such as Co on TiC. The angle was not scored, and the height is unchecked. Those six are all on the rock salt structure. Two that were found later, Cu on Mo₂C and Ag on Ti₂SnC, were missed by 0.1 and 0.2 J/m². The second was calculated to wet fully, so its value is just twice silver's surface energy. The other structures are unchecked, as are films of Sb, Bi and compounds.", "properties": {"work of adhesion": {"bar": "missed, with an error in a change of 1.30 J/m² where at most 0.45 was allowed, on 4 independent changes where 8 were needed", "least_change_taken_as_resolved": "1.5 J/m²"}}}, "warnings": ["The film is perfectly ordered, and none of its elements is let gather at a face. Its contact angle is only formal."], "caution": "Some of these results are doubtful; see the notes after them.", "work_of_adhesion_J_per_m2": 2.25, "work_to_part_J_per_m2": 2.25, "work_to_part_before_sides_relax_J_per_m2": 4.43, "work_to_part_by_PET_MAD_J_per_m2": 1.64, "given_back_as_sides_relax_J_per_m2": {"film": 1.5, "ceramic": 0.68}, "contact_angle_degrees": 75, "metal_surface_energy_J_per_m2": 1.78, "ceramic_surface_energy_mean_of_both_faces_J_per_m2": 2.5, "first_layer_above_highest_ceramic_atom_angstrom": 1.94, "first_layer_to_nearest_ceramic_atom": {"N–V": {"least_angstrom": 2.09, "mean_angstrom": 2.59, "film_atoms": 9, "film_atoms_near_the_least": 5, "near_means_within_angstrom": 0.35}, "N–N": {"least_angstrom": 2.5, "mean_angstrom": 2.68, "film_atoms": 9, "film_atoms_near_the_least": 9, "near_means_within_angstrom": 0.35}, "Ti–V": {"least_angstrom": 2.62, "mean_angstrom": 2.71, "film_atoms": 9, "film_atoms_near_the_least": 9, "near_means_within_angstrom": 0.35}, "Ti–N": {"least_angstrom": 1.96, "mean_angstrom": 2.46, "film_atoms": 9, "film_atoms_near_the_least": 6, "near_means_within_angstrom": 0.35}}, "in_the_top_angstrom_of_a_cell_of_the_bare_face": "1 N and 1 V", "area_angstrom2": 82.9, "film_principal_strains": [0.0655, -0.0313], "angle_as_laid_between_film_shortest_in_plane_bond_and_face_shortest_repeat_degrees": 18.1, "k_mesh": [4, 2, 1], "structure_relaxed_by_PET_MAD": {"cell_angstrom": [[-5.788, 4.093, 0.0], [-8.682, -8.185, 0.0], [0.0, 0.0, 26.772]], "elements": ["V", "V", "V", "V", "V", "V", "V", "N", "N", "N", "N", "N", "N", "N", "V", "V", "V", "V", "V", "V", "V", "N", "N", "N", "N", "N", "N", "N", "V", "V", "V", "V", "V", "V", "V", "N", "N", "N", "N", "N", "N", "N", "V", "V", "V", "V", "V", "V", "V", "N", "N", "N", "N", "N", "N", "N", "V", "V", "V", "V", "V", "V", "V", "N", "N", "N", "N", "N", "N", "N", "V", "V", "V", "V", "V", "V", "V", "N", "N", "N", "N", "N", "N", "N", "Ti", "Ti", "Ti", "Ti", "Ti", "Ti", "Ti", "Ti", "Ti", "N", "N", "N", "N", "N", "N", "N", "N", "N", "Ti", "Ti", "Ti", "Ti", "Ti", "Ti", "Ti", "Ti", "Ti", "N", "N", "N", "N", "N", "N", "N", "N", "N", "Ti", "Ti", "Ti", "Ti", "Ti", "Ti", "Ti", "Ti", "Ti", "N", "N", "N", "N", "N", "N", "N", "N", "N", "Ti", "Ti", "Ti", "Ti", "Ti", "Ti", "Ti", "Ti", "Ti", "N", "N", "N", "N", "N", "N", "N", "N", "N"], "positions_angstrom": [[-10.125, -2.046, 5.753], [-7.231, -2.046, 5.753], [-7.231, 2.047, 5.753], [-4.337, -2.046, 5.753], [-4.337, 2.047, 5.753], [-10.125, -6.138, 5.753], [-7.231, -6.138, 5.753], [-10.124, -4.092, 5.5], [-7.23, -4.092, 5.5], [-7.23, 0.001, 5.5], [-10.124, 0.001, 5.5], [-4.336, 0.001, 5.5], [-1.442, 0.001, 5.5], [-13.018, -4.092, 5.5], [-11.568, -4.096, 6.801], [-8.674, -4.096, 6.801], [-8.674, -0.004, 6.801], [-5.78, -4.096, 6.801], [-5.78, -0.004, 6.801], [-2.886, -0.004, 6.801], [-14.462, -4.096, 6.801], [-11.573, -2.05, 6.971], [-8.679, -2.05, 6.971], [-2.891, -2.05, 6.971], [-5.785, -2.05, 6.971], [-5.785, 2.043, 6.971], [-2.891, 2.043, 6.971], [-8.679, -6.142, 6.971], [-10.129, -2.046, 8.432], [-7.235, -2.046, 8.432], [-7.235, 2.046, 8.432], [-4.341, -2.046, 8.432], [-4.341, 2.046, 8.432], [-10.129, -6.139, 8.432], [-7.235, -6.139, 8.432], [-10.129, -4.093, 8.432], [-7.235, -4.093, 8.432], [-7.235, -0.0, 8.432], [-4.341, -4.093, 8.432], [-4.341, -0.0, 8.432], [-1.447, -0.0, 8.432], [-13.023, -4.093, 8.432], [-11.638, -3.884, 9.872], [-8.687, -3.895, 9.749], [-8.742, 0.066, 9.839], [-5.694, -3.905, 9.892], [-5.703, 0.138, 9.873], [-2.969, 0.082, 9.883], [0.028, 0.144, 9.802], [-11.572, -1.9, 9.866], [-8.695, -1.953, 9.925], [-2.89, -2.006, 9.9], [-5.797, -1.936, 9.911], [-5.792, 2.127, 9.893], [-2.904, 2.153, 9.797], [-8.688, -6.036, 9.852], [-10.32, -1.959, 11.48], [-7.158, -1.962, 11.516], [-7.109, 2.039, 11.571], [-4.373, -2.029, 11.433], [-4.266, 1.969, 11.301], [-10.226, -6.197, 11.256], [-7.209, -6.056, 11.36], [-10.166, -4.024, 11.262], [-7.247, -4.008, 11.32], [-7.195, 0.06, 11.41], [-10.161, 0.055, 11.434], [-4.294, -0.004, 11.415], [-1.466, -0.019, 11.263], [-12.927, -4.049, 11.305], [-11.356, -4.067, 12.879], [-8.79, -3.765, 12.586], [-8.684, 0.255, 12.788], [-5.949, -4.263, 12.864], [-5.68, -0.16, 12.783], [-2.735, 0.153, 12.783], [0.034, 0.149, 12.394], [-11.698, -2.137, 12.899], [-8.748, -1.849, 12.737], [-2.831, -1.855, 12.813], [-5.772, -2.173, 12.849], [-5.633, 2.082, 12.728], [-2.896, 2.151, 12.737], [-8.786, -6.076, 12.555], [-12.286, -2.541, 14.93], [-14.74, -4.132, 15.154], [-17.197, -5.604, 14.904], [-20.054, -6.59, 14.884], [-22.424, -8.201, 15.097], [-15.825, -1.851, 14.116], [-19.106, -2.445, 14.575], [-15.715, -8.134, 15.145], [-18.061, -9.682, 14.714], [-12.759, -4.527, 14.806], [-15.262, -6.102, 15.105], [-17.725, -7.643, 14.865], [-20.4, -8.648, 14.917], [-14.124, -2.066, 15.136], [-16.778, -3.559, 14.824], [-19.5, -4.552, 14.831], [-21.961, -6.116, 15.109], [-9.881, -3.849, 14.305], [-10.061, -3.407, 17.145], [-12.544, -4.75, 17.012], [-15.198, -6.107, 17.129], [-17.816, -7.498, 17.017], [-20.289, -8.81, 17.026], [-14.331, -1.982, 17.125], [-16.88, -3.331, 16.976], [-19.374, -4.679, 16.995], [-22.0, -6.1, 17.122], [-12.105, -2.687, 17.008], [-14.736, -4.052, 17.106], [-17.325, -5.426, 17.022], [-19.871, -6.742, 17.029], [-22.449, -8.149, 17.096], [-16.338, -1.323, 17.035], [-18.9, -2.648, 16.968], [-15.698, -8.147, 17.119], [-18.268, -9.546, 16.998], [-12.154, -2.684, 19.16], [-14.727, -4.048, 19.16], [-17.299, -5.413, 19.16], [-19.872, -6.777, 19.16], [-22.444, -8.141, 19.16], [-16.335, -1.32, 19.16], [-18.907, -2.684, 19.16], [-15.692, -8.141, 19.16], [-18.264, -9.505, 19.16], [-12.637, -4.73, 19.16], [-15.209, -6.095, 19.16], [-17.782, -7.459, 19.16], [-20.354, -8.823, 19.16], [-14.245, -2.002, 19.16], [-16.817, -3.366, 19.16], [-19.39, -4.73, 19.16], [-21.962, -6.095, 19.16], [-10.064, -3.366, 19.16], [-10.064, -3.366, 21.272], [-12.637, -4.73, 21.272], [-15.209, -6.095, 21.272], [-17.782, -7.459, 21.272], [-20.354, -8.823, 21.272], [-14.245, -2.002, 21.272], [-16.817, -3.366, 21.272], [-19.39, -4.73, 21.272], [-21.962, -6.095, 21.272], [-12.154, -2.684, 21.272], [-14.727, -4.048, 21.272], [-17.299, -5.413, 21.272], [-19.872, -6.777, 21.272], [-22.444, -8.141, 21.272], [-16.335, -1.32, 21.272], [-18.907, -2.684, 21.272], [-15.692, -8.141, 21.272], [-18.264, -9.505, 21.272]]}, "structure_relaxed_by_DFT": {"cell_angstrom": [[-5.788, 4.093, 0.0], [-8.682, -8.185, 0.0], [0.0, 0.0, 26.772]], "elements": ["V", "V", "V", "V", "V", "V", "V", "N", "N", "N", "N", "N", "N", "N", "V", "V", "V", "V", "V", "V", "V", "N", "N", "N", "N", "N", "N", "N", "V", "V", "V", "V", "V", "V", "V", "N", "N", "N", "N", "N", "N", "N", "V", "V", "V", "V", "V", "V", "V", "N", "N", "N", "N", "N", "N", "N", "V", "V", "V", "V", "V", "V", "V", "N", "N", "N", "N", "N", "N", "N", "V", "V", "V", "V", "V", "V", "V", "N", "N", "N", "N", "N", "N", "N", "Ti", "Ti", "Ti", "Ti", "Ti", "Ti", "Ti", "Ti", "Ti", "N", "N", "N", "N", "N", "N", "N", "N", "N", "Ti", "Ti", "Ti", "Ti", "Ti", "Ti", "Ti", "Ti", "Ti", "N", "N", "N", "N", "N", "N", "N", "N", "N", "Ti", "Ti", "Ti", "Ti", "Ti", "Ti", "Ti", "Ti", "Ti", "N", "N", "N", "N", "N", "N", "N", "N", "N", "Ti", "Ti", "Ti", "Ti", "Ti", "Ti", "Ti", "Ti", "Ti", "N", "N", "N", "N", "N", "N", "N", "N", "N"], "positions_angstrom": [[-10.125, -2.046, 5.753], [-7.231, -2.046, 5.753], [-7.231, 2.047, 5.753], [-4.337, -2.046, 5.753], [-4.337, 2.047, 5.753], [-10.125, -6.138, 5.753], [-7.231, -6.138, 5.753], [-10.124, -4.092, 5.5], [-7.23, -4.092, 5.5], [-7.23, 0.001, 5.5], [-10.124, 0.001, 5.5], [-4.336, 0.001, 5.5], [-1.442, 0.001, 5.5], [-13.018, -4.092, 5.5], [-11.568, -4.096, 6.801], [-8.674, -4.096, 6.801], [-8.674, -0.004, 6.801], [-5.78, -4.096, 6.801], [-5.78, -0.004, 6.801], [-2.886, -0.004, 6.801], [-14.462, -4.096, 6.801], [-11.573, -2.05, 6.971], [-8.679, -2.05, 6.971], [-2.891, -2.05, 6.971], [-5.785, -2.05, 6.971], [-5.785, 2.043, 6.971], [-2.891, 2.043, 6.971], [-8.679, -6.142, 6.971], [-10.129, -2.046, 8.432], [-7.235, -2.046, 8.432], [-7.235, 2.046, 8.432], [-4.341, -2.046, 8.432], [-4.341, 2.046, 8.432], [-10.129, -6.139, 8.432], [-7.235, -6.139, 8.432], [-10.129, -4.093, 8.432], [-7.235, -4.093, 8.432], [-7.235, 0.0, 8.432], [-4.341, -4.093, 8.432], [-4.341, 0.0, 8.432], [-1.447, 0.0, 8.432], [-13.023, -4.093, 8.432], [-11.644, -4.234, 9.884], [-8.671, -3.926, 9.758], [-8.662, -0.026, 9.804], [-5.795, -4.1, 9.932], [-5.785, 0.014, 9.865], [-2.92, -0.244, 9.779], [-0.003, -0.129, 9.808], [-11.571, -2.074, 9.844], [-8.69, -1.989, 9.927], [-2.887, -2.152, 9.923], [-5.789, -2.045, 9.872], [-5.802, 1.995, 9.907], [-2.902, 1.928, 9.774], [-8.677, -6.138, 9.811], [-10.368, -1.976, 11.444], [-7.069, -1.98, 11.472], [-7.044, 2.106, 11.591], [-4.45, -2.029, 11.458], [-4.176, 2.07, 11.325], [-10.2, -6.138, 11.238], [-7.201, -6.093, 11.391], [-10.147, -4.07, 11.238], [-7.287, -4.063, 11.322], [-7.19, 0.03, 11.406], [-10.16, 0.009, 11.377], [-4.261, -0.002, 11.316], [-1.466, -0.007, 11.225], [-12.933, -4.104, 11.294], [-11.341, -4.226, 12.801], [-8.783, -3.826, 12.583], [-8.695, 0.083, 12.724], [-5.932, -4.441, 12.748], [-5.661, -0.307, 12.699], [-2.769, 0.016, 12.666], [0.054, -0.123, 12.413], [-11.732, -2.312, 12.885], [-8.732, -1.952, 12.706], [-2.842, -1.973, 12.755], [-5.779, -2.329, 12.863], [-5.57, 1.939, 12.769], [-2.88, 2.01, 12.778], [-8.769, -6.2, 12.551], [-12.238, -2.719, 14.897], [-14.716, -4.279, 15.107], [-17.166, -5.755, 14.834], [-20.027, -6.765, 14.823], [-22.401, -8.366, 15.042], [-15.795, -1.994, 14.07], [-19.069, -2.616, 14.544], [-15.696, -8.294, 15.088], [-18.06, -9.795, 14.696], [-12.751, -4.694, 14.836], [-15.236, -6.264, 15.067], [-17.724, -7.771, 14.833], [-20.369, -8.823, 14.874], [-14.093, -2.224, 15.092], [-16.767, -3.71, 14.802], [-19.476, -4.711, 14.816], [-21.946, -6.275, 15.066], [-9.91, -3.967, 14.336], [-10.054, -3.558, 17.067], [-12.491, -4.917, 16.969], [-15.183, -6.266, 17.088], [-17.827, -7.643, 16.976], [-20.263, -8.97, 16.991], [-14.319, -2.145, 17.073], [-16.882, -3.488, 16.933], [-19.322, -4.848, 16.959], [-21.97, -6.265, 17.074], [-12.103, -2.838, 16.965], [-14.716, -4.211, 17.05], [-17.288, -5.592, 16.964], [-19.863, -6.894, 16.978], [-22.432, -8.311, 17.033], [-16.314, -1.49, 16.978], [-18.894, -2.803, 16.926], [-15.676, -8.308, 17.046], [-18.242, -9.71, 16.945], [-12.136, -2.842, 19.103], [-14.708, -4.206, 19.103], [-17.281, -5.57, 19.103], [-19.853, -6.934, 19.103], [-22.426, -8.298, 19.103], [-16.316, -1.477, 19.103], [-18.888, -2.842, 19.103], [-15.673, -8.298, 19.103], [-18.245, -9.663, 19.103], [-12.618, -4.888, 19.103], [-15.19, -6.252, 19.103], [-17.763, -7.616, 19.103], [-20.335, -8.981, 19.103], [-14.226, -2.159, 19.103], [-16.798, -3.524, 19.103], [-19.371, -4.888, 19.103], [-21.943, -6.252, 19.103], [-10.046, -3.524, 19.103], [-10.046, -3.524, 21.215], [-12.618, -4.888, 21.215], [-15.191, -6.252, 21.215], [-17.763, -7.616, 21.215], [-20.335, -8.981, 21.215], [-14.226, -2.159, 21.215], [-16.798, -3.524, 21.215], [-19.371, -4.888, 21.215], [-21.943, -6.252, 21.215], [-12.136, -2.842, 21.215], [-14.708, -4.206, 21.215], [-17.281, -5.57, 21.215], [-19.853, -6.934, 21.215], [-22.426, -8.298, 21.215], [-16.316, -1.477, 21.215], [-18.888, -2.842, 21.215], [-15.673, -8.298, 21.215], [-18.245, -9.663, 21.215]]}, "notes_on_the_results": {"warnings": ["The first layer has been pulled out of shape. For 1 of its 9 Ti and 1 of its 9 N, the nearest atom of the film's other layers is 2.76 to 3.00 Å away, against 2.11 Å as it was laid. Parting the film just behind that layer wasn't calculated."]}, "run_times": ["search of a film's placings with PET-MAD (156 atoms): 137 s on 16 vCPUs (AMD EPYC).", "r²SCAN+rVV10 relaxation of a slab, 6 runs (72 to 156 atoms): 34 to 1,927 s each on 16 vCPUs (AMD EPYC)."]}